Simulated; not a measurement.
{"formula": "CaLaPd2Pt6B2", "space_group": "P6/mmm", "property": "orbital make-up of the electronic states", "method": {"name": "r²SCAN, with Löwdin's projections of the states", "program": "our DFT code", "known_error": "In our tests on 61 crystals, our DFT code and VASP agreed within 0.05 eV on a centre and 1 point on a share nine times in ten, but another choice of orbitals often changes a share by 10 to 60% of itself, and typically moves a centre by 0.1 eV, or by 0.3 for an early metal's d and 0.7 for a metal's p."}, "notes": ["Our DFT code projects the states on free atoms' orbitals, made orthogonal by Löwdin's method, and our own script averages over energy, so counts and shares are approximate.", "A shell's centre is the mean energy of the middle 80% of its filled states, over all its element's atoms, and its marks are the means around their 10% and 90% points. Its count includes its share of the bonds, so a formally empty shell has one too.", "Energies are from the Fermi level, and states are counted down to −12 eV, or −17 for La 5d and B 2p. A shell may have gaps between its marks, so its centre is a mean and needn't be a level. Weight in a distant band can pull a mark far out, and the centre too.", "Densities of states are of both spins, and are converged to about 5%, except beside narrow peaks and in dips. Those at the Fermi level are averaged over about 0.1 eV, so beside a steep edge they take in its tail.", "The rest of the states lies in shells that aren't named, such as most elements' outer s, or in no orbital, as between the atoms. Most metals' empty p shells aren't projected on, so their neighbours' counts and shares take in part of that weight.", "The empty d shell of Ca is projected on for the shares, and not for the counts.", "The d shells of Ca and La are wide enough to take in part of the neighbours' states, so their weight in the filled states and at the Fermi level can be too high.", "The f shell of La is empty in the free atom, so its count is mixed in from other states, and its weight in the filled states and at the Fermi level depends much on the projection.", "These states are calculated without spin–orbit coupling, which would split Pt 5d."], "structure": {"cell": {"a": 5.487, "c": 7.627}, "sites": [["Ca", "1a", 0, 0, 0], ["La", "1b", 0, 0, 0.5], ["Pd", "2c", "1/3", "2/3", 0], ["Pt", "6i", 0.5, 0, 0.2997], ["B", "2d", "1/3", "2/3", 0.5]], "relaxed_in": "r²SCAN", "starting_structure": "a calculated one from the Open Quantum Materials Database"}, "values": {"filled_shells": {"La 5d": {"electrons_per_atom": 2.0, "centre_eV": -4.04, "lower_mark_eV": -8.1, "upper_mark_eV": -1.2}, "La 4f": {"electrons_per_atom": 0.2, "centre_eV": -3.04, "lower_mark_eV": -5.9, "upper_mark_eV": -1.0}, "Pd 4d": {"electrons_per_atom": 9.4, "centre_eV": -2.24, "lower_mark_eV": -4.2, "upper_mark_eV": -0.8}, "Pt 5d": {"electrons_per_atom": 8.9, "centre_eV": -3.79, "lower_mark_eV": -6.3, "upper_mark_eV": -1.5}, "B 2p": {"electrons_per_atom": 2.4, "centre_eV": -5.34, "lower_mark_eV": -7.7, "upper_mark_eV": -1.2}}, "states_at_the_fermi_level_per_eV_per_atom": 0.32, "mean_states_per_eV_per_atom_in_ranges_from_the_fermi_level": {"−1.5 to 0 eV": 0.76, "−0.3 to 0 eV": 0.39, "0 to 0.3 eV": 0.29, "0 to 1.5 eV": 0.34}, "shares_at_the_fermi_level_percent": {"Pt 5d": 33, "Pd 4d": 17, "B 2p": 11, "La 5d": 7, "Ca 3d": 4, "La 4f": 1, "the rest": 27}, "states_at_the_fermi_level_per_eV_per_atom_of_its_element": {"Ca 3d": 0.17, "La 5d": 0.27, "La 4f": 0.029, "Pd 4d": 0.32, "Pt 5d": 0.21, "B 2p": 0.2}}, "ground_state": {"method": "r²SCAN", "program": "our DFT code", "energy_above_hull_meV_per_atom": 33, "magnetic_order": "none"}, "notes_on_the_results": {"notes": ["Within 1.5 eV of the Fermi level the density of states, per eV and atom and averaged over about 0.1 eV, is highest (1.29) at −1.15 eV. Within 1.5 eV of the Fermi level it is lowest (0.29) at +0.15 eV."]}, "run_times": {"this_property": ["Our DFT code, r²SCAN single point with density of states, 2 runs (12 atoms, 320 k-points, 1,764-point k-mesh for the density of states): 22 to 38 s each on 16 vCPUs (Intel Xeon).", "Of these, the runs added for the analysis of the shells (methods run: r²SCAN) used 10 vCPU-minutes.", "Of these, the runs added for the analysis of the Fermi level (methods run: r²SCAN) used 5.9 vCPU-minutes.", "A calculation may also rest on runs that weren't added for it."]}}